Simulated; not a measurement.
{"formula": "CeHo3S6", "space_group": "P2_1/m", "property": "band gap and magnetic moments under pressure", "method": {"name": "r²SCAN, from cells of slightly less and more volume with the shape and atoms relaxed, at 0 K", "program": "our DFT code", "known_error": "In our tests of r²SCAN on nine mostly stiff crystals without moments, the gap's dE/d ln V was on average 1.0 eV from the measured one and its dE/dP 7 meV per GPa, though a soft crystal's error per GPa can be many times that, and those tests say nothing of a magnet's slopes; none of those tests used our PAW files with 4f in the core."}, "notes": ["With 4f held in the core, the band edges are those of the other electrons, and the real crystal may have a 4f level between them.", "The remaining notes are on the crystal's structure and ground state.", "Ho is calculated as trivalent, with its 4f electrons held in the core, so their moment and levels are left out. Its PAW file is pslibrary's, regenerated with an added f projector that was set by agreement with VASP.", "r²SCAN leaves the 4f electron of trivalent Ce at the Fermi level, which can make an insulator a metal. A partly filled 4f shell has several states in r²SCAN, and a calculation can end in one that is up to 0.1 eV per atom above the lowest.", "Beside the open 4f shell of trivalent Ce, Eu or Yb, the gap in r²SCAN usually opens at the 4f levels, and was 4 to 8 times too narrow in our tests on five oxides.", "r²SCAN can choose the wrong magnetic order, or give one to a crystal that really has none."], "caution": "Some of these results are doubtful; see the notes after them.", "values": {"gap_slope_with_pressure_meV_per_GPa": -65.9, "gap_slope_with_log_volume_eV": 5.05, "least_direct_gap_slope_with_log_volume_eV": 5.43, "log_moment_slope_with_log_volume": 0.13, "hydrostatic_bulk_modulus_GPa": 76.6}, "structure": {"cell": {"a": 11.041, "b": 3.98, "c": 11.305, "beta": 108.8}, "sites": [["Ce", "2e", 0.0494, 0.25, 0.1944], ["Ho", "2e", 0.1611, 0.25, 0.587], ["Ho", "2e", 0.4422, 0.25, 0.3331], ["Ho", "2e", 0.6792, 0.25, 0.0015], ["S", "2e", 0.1192, 0.25, 0.9631], ["S", "2e", 0.394, 0.25, 0.558], ["S", "2e", 0.478, 0.25, 0.1115], ["S", "2e", 0.7329, 0.25, 0.7714], ["S", "2e", 0.8033, 0.25, 0.2511], ["S", "2e", 0.9178, 0.25, 0.5928]], "relaxed_in": "r²SCAN", "starting_structure": "a calculated one from the Materials Project"}, "ground_state": {"method": "r²SCAN", "program": "our DFT code", "energy_above_hull_meV_per_atom": 0, "band_gap_eV": 0.46, "magnetic_order_without_the_4f_moments_of_Ho": "ferromagnetic", "kind_of_order_is_decided_in_this_method": false}, "notes_on_the_results": {"notes": ["With 2% less and more volume (steps of 0.02 in ln V), and the shape and atoms relaxed, in the same magnetic order, the pressure changes by +1.60 and −1.47 GPa, which is a bulk modulus of 76.6 GPa. Each 1% of volume changes a by 0.37%, b by 0.36% and c by 0.26%, and the angles too.", "The r²SCAN gap changes by −105 meV when squeezed and by +97 meV when stretched, so dE/d ln V is 5.05 eV and dE/dP is −65.9 meV per GPa.", "The least direct gap changes by −110 meV when squeezed and by +107 meV when stretched, so its dE/d ln V is 5.43 eV and its dE/dP is −70.9 meV per GPa.", "The integral of the spin density's size, which is 0.11 μB per atom, changes by −0.26% when squeezed and by +0.27% when stretched, so d ln m/d ln V is 0.13. The net moment doesn't change.", "Its elastic constants didn't settle whether the structure is mechanically stable, and these results are for it with its symmetry kept.", "The remaining notes are on the crystal's structure and ground state.", "The magnetic order is undecided, since the lowest states are too close to rank with confidence.", "The gap depends on the order: in r²SCAN and on the same k-points, another state, with opposed spins and no net moment, has a gap that is 0.06 eV wider."]}, "run_times": {"this_property": ["Our DFT code, r²SCAN relaxation in a fixed cell, with its SCF unconverged, 9 runs (40 atoms, 48 k-points, spin-polarised): 9.9 to 13 min each on 16 vCPUs (AMD EPYC), summing to 1.7 h.", "Our DFT code, r²SCAN relaxation in a fixed cell, 9 runs (40 atoms, 48 k-points, spin-polarised): from 23 min (3 steps) to 51 min (6 steps) on 32 vCPUs (AMD EPYC), summing to 6.1 h.", "Our DFT code, r²SCAN single point, 3 runs (20 atoms, 90 k-points, spin-polarised): 8.9 to 13 min each on 16 vCPUs (AMD EPYC), summing to 31 min.", "Our DFT code, r²SCAN single point with band energies, 3 runs (20 atoms, 90 k-points, spin-polarised): from 8.4 min (bands at 45 k-points) to 9.5 min (bands at 42 k-points) on 16 vCPUs (AMD EPYC), summing to 26 min.", "Together these used 239 vCPU-hours."]}}